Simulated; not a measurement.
{"step": "MoF6* + Si* → MoF5* + SiF*", "covered_by": "Si*, 21 in the cell, or 16.9 a nm²", "face": "tetragonal MoSi₂(112)", "about": "Part of a network of reactions for the thermal atomic layer deposition of MoSi2 on itself. The slab was cut from the crystal at rev-vdW-DF2's lattice (a = 3.215, c = 7.867 Å), and is 8.3 Å thick, with its lowest 57% of atoms held and Si outermost. In rev-vdW-DF2 it had the lowest surface energy of 19 endings of 9 low-index faces that aren't polar, each in its smallest cell, at chemical potentials midway between those of the film's equilibria with its two neighbouring solids. In rev-vdW-DF2's tests of this slab with Cl, CO and an adatom, a finer k-mesh than the energies' moved an energy of adsorption by up to 0.02 eV (1.8%), a wider cell (where the site was the same) by 0.03 eV (2.3%), and more held layers by 0.09 eV (7.4%), where the percentages are of those energies' mean size. Its outer atoms shift off their symmetric places, in patterns that lie within 0.02 eV a cell of one another. The film is taken to be this form of the crystal, though it may grow in another, or be amorphous.", "method": "Plane-wave PAW DFT in our DFT code. rev-vdW-DF2 made the structures and vibrations, from starts that learned potentials proposed, and r²SCAN+rVV10, optB88-vdW and RPBE are single points on those structures. optB88-vdW is close kin to rev-vdW-DF2, so their agreement shows little. RPBE has no dispersion, so it binds large fragments too weakly, to the slab and to each other. A star marks what is adsorbed. Energies are electronic, with no zero-point energy unless they say so. PET-MAD ran with D3 dispersion. The slab is Mo24Si60, with its lowest 48 atoms held, in a cell of 1.24 nm² by 30 Å, with a dipole correction. Its k-mesh is 2×2 shifted for structures and 3×3 for energies, which are extrapolated from a Gaussian smearing of 0.2 eV. Each energy had a search for lower electronic states. rev-vdW-DF2's also tested for a magnet, and the other methods have spin only where it found one. In a bond or a structure the slab's atoms are marked (s) and the layer's (l), and z is from the slab's highest atom under the layer alone. Atoms count as bonded within 1.22 times the sum of their covalent radii plus 0.1 Å, and hollows of different stacking aren't told apart. Wavenumbers are with the slab held still, so by the reduced mass the stretch of a bond to one of its atoms is too low, by up to about half where that atom is much the lighter. The layer is held still too, so the stretch of a heavy atom's bond to one of its light atoms can be several times too low. The layer serves as the surface. Its atoms stay near their places in the lowest arrangement found in which all touch the slab, and none of the slab's moves by over about 1.8 Å. Each energy is taken against that layer alone. Whatever the equation names is added to the whole layer. Whether such a layer would form, or last at a process's temperature, isn't tested here. Each reactant and product is at its lowest found, in a cell of its own with the whole layer. But MoF6* was sought by landing the free molecule, so a lower form may lie behind a barrier. A path may pass through such a form, and the values still count from the given one.", "the_layer_alone_in_rev-vdW-DF2": {"copies_by_their_bonds": {"Si to 1 Si": 10, "Si to 1 Mo and 2 Si": 5, "Si to 1 Mo and 3 Si": 2, "no bond to the slab": 2, "Si to 1 Mo and 1 Si": 1, "Si to 1 Mo and 4 Si": 1}, "contacts_of_bonding_length_between_copies": {"Si–Si": 33}, "it_rebuilds_the_face": "It moves atoms of the slab by up to about 1.6 Å."}, "search": "The learned potential PET-MAD began 18 scans and 40 guesses with the bonds half made, and refined the lowest. DFT tried 3 of its lowest paths, and a lower one may exist. Moves between sites are taken to be faster than the step.", "known_errors": ["Against 15 barriers of small molecules on Ru, Rh, Ir and NiAl, derived from measurements (three are those of functionals that match molecular beams, one of them RPBE), the mean absolute error was 0.41 eV (46% of the mean size) in rev-vdW-DF2, 0.50 (55%) in r²SCAN+rVV10, 0.35 (39%) in optB88-vdW and 0.16 (18%) in RPBE. On average rev-vdW-DF2 put the 7 from the gas 0.56 eV (77%) too low, the 5 splittings on the surface 0.29 eV (31%) too low and the 3 recombinations 0.28 eV (22%) too high. In rev-vdW-DF2, 29 differences between them of over 0.2 eV (0.87 on average) were 58% off, and 86% had the right sign. So rev-vdW-DF2 missed our pass mark (0.2 eV and 25%, with differences under 50% off and 85% right in sign). RPBE met it. Trends between faces are barely tested. No measured case had a halogen, a precursor or a large ligand, or was on Mo or a silicide.", "In all 26 whole reactions that were checked against tabulated enthalpies (of metal halides, carbonyls and RuO₄), all four methods put the way from the gaseous precursor to the film too far uphill, by a mean 1.6 to 1.9 eV a molecule (47% to 57% of the mean size). Their spread doesn't show this error, and how it's shared among the steps is unknown.", "That check is of clean faces. Among spectators only two values were checked, water's binding among O on Ru and CO's barrier to burning among O on Rh (with 0.44 of a layer, against the measured 0.5), and the mean absolute error was 0.18 eV (20% of the mean size) in rev-vdW-DF2, 0.33 (37%) in r²SCAN+rVV10, 0.18 (21%) in optB88-vdW and 0.27 (30%) in RPBE. These are too few for a pass.", "A lower arrangement may exist. A fragment that is no step's reactant has seldom had such a start.", "Of 161 random states and tops on covered faces, a search twice as long from another seed found one lower by over 0.1 eV for 29 (18%), by 1.12 eV at most, and only a higher one for 25. It found one for 1 of the 2 that had none.", "In 14 random cases with no spin in the narrower cells, VASP's r²SCAN+rVV10 gave the saddles' heights over their two ends within 0.008 eV of this program's on average (1.0% of their mean size), and 0.04 eV at worst."], "outcome": "On the lowest proposed path DFT couldn't converge this step's saddle, so the barrier is only an estimate, which may be too high or too low. The top is no stationary point: DFT relaxed it with its reacting coordinates held where PET-MAD's path was highest, and with springs on any other bond within the adsorbate that was about to part. ", "in_rev-vdW-DF2": {"apart": {"MoF6*": "F to 1 Si (×2)", "Si*": "Si to 3 Si", "MoF5*": "Mo to 2 Si; F to 1 Si"}, "at_the_top": {"bonds_to_the_slab_Å": {"F2–Si(l)": [1.69], "Si8–Si(l)": [2.34, 2.38, 2.4, 2.67], "Si8–Si(s)": [2.62]}, "own_bonds_Å": {"Mo1–F2": 2.33, "Mo1–F3": 1.85, "Mo1–F4": 1.85, "Mo1–F5": 1.86, "Mo1–F6": 1.89, "Mo1–F7": 1.95}, "bader_charge_e": -1.2, "bader_charges_e": {"Mo1": 2.65, "F2": -0.85, "F3": -0.55, "F4": -0.58, "F5": -0.6, "F6": -0.59, "F7": -0.7, "Si8": 0.02}, "work_function_eV": {"the_layer_alone": 4.59, "with_it": 5.52}, "moment_of_the_cell_μB": 1.31, "wavenumbers_cm-1": "19i 10 33 53 60 73 120 122 143 173 191 204 217 236 239 244 252 362 489 502 588 637 661 680", "structure_Å": "Mo1 0.00 0.00 5.81; F2 -1.21 1.65 4.69; F3 0.99 -1.30 6.66; F4 -1.76 -0.58 5.92; F5 1.31 1.10 5.06; F6 -0.12 1.04 7.38; F7 0.09 -1.02 4.14; Si8 1.21 -0.51 1.62; Si(l) -1.47 1.67 3.02; Si(s) 1.17 -0.94 -0.97; Si(l) 2.92 0.70 -0.04; Si(l) 0.66 1.74 2.02; Si(l) -0.92 -1.01 0.67; Si(l) 1.98 -2.75 1.26"}}, "notes": ["The equation's Si* is a further atom on the whole layer, which is often bound more weakly than the layer's own, and its coverage isn't the layer's. Handing the same piece to the layer's own atoms is another step, the plain splitting.", "MoF6* is taken as it lands from the gas, with no full bond from its Mo to the slab. A form with one may be much lower, and may be the one in which it lands on another face.", "The clean face's top is no saddle.", "The two faces' tops are bound in unlike ways, so their difference includes a change of path."], "doubts": ["Some of these results are doubtful; see the notes after them."], "notes_on_the_results": {"doubts": ["In MoF6* on the clean face one Mo–F bond is 2.40 Å, against another's 1.86, so that ligand has nearly left.", "Si* moves distant atoms of the slab or the layer by up to 0.55 Å, so its energy may include a change of the face itself.", "MoF5* moves distant atoms of the slab or the layer by up to 0.58 Å, so its energy may include a change of the face itself.", "In rev-vdW-DF2 3 of 5 starts of MoF5* didn't stay as they were. The lowest of those became MoF4* + F*, 0.78 eV below the given state, which may be short-lived.", "In MoF5* one Mo–F bond is 2.48 Å, against another's 1.88, so that ligand has nearly left.", "The top moves distant atoms of the slab or the layer by up to 0.78 Å, so its energy may include a change of the face itself.", "The clean face's top moves an atom of the slab by 0.76 Å, so it doesn't simply lie on the face as that was cut."]}, "run_times": ["a search for a fragment's layers with the learned potential PET-MAD (113 atoms): 2,237 s on 16 vCPUs (AMD EPYC).", "anneals by molecular dynamics, and relaxations with a learned potential, and not DFT (105 atoms): 147 s on one shared H100.", "relaxations with a learned potential, and not DFT (105 atoms): 1 s on one shared H100.", "rev-vdW-DF2 relaxation of a slab in our DFT code, 5 runs (105 atoms): 83 to 155 s each on 16 vCPUs (AMD EPYC).", "rev-vdW-DF2 single point on a slab in our DFT code, with a search for lower electronic states, 5 runs (105 atoms): 54 to 846 s each on 16 vCPUs (AMD EPYC, Intel Xeon).", "a search for a fragment's poses with the learned potential PET-MAD (112 atoms): 1,075 s on 16 vCPUs (AMD EPYC).", "a search for a step's saddles with the learned potential PET-MAD (113 atoms): 3,108 s on 16 vCPUs (AMD EPYC).", "rev-vdW-DF2 search for a saddle and its ends in our DFT code, with the learned potential PET-MAD choosing the steps (113 atoms): 2,504 s on 16 vCPUs (AMD EPYC).", "r²SCAN+rVV10 single point on a slab in our DFT code, with a search for lower electronic states, 2 runs (105 atoms): 207 to 295 s each on 16 vCPUs (AMD EPYC, Intel Xeon).", "optB88-vdW single point on a slab in our DFT code, with a search for lower electronic states, 2 runs (105 atoms): 58 to 95 s each on 16 vCPUs (AMD EPYC, Intel Xeon).", "RPBE single point on a slab in our DFT code, with a search for lower electronic states, 2 runs (105 atoms): 42 to 73 s each on 16 vCPUs (AMD EPYC, Intel Xeon).", "rev-vdW-DF2 single point on a slab in our DFT code, with a search for lower electronic states (113 atoms): 449 s on 32 vCPUs (Intel Xeon).", "r²SCAN+rVV10 single point on a slab in our DFT code, with a search for lower electronic states (113 atoms): 728 s on 32 vCPUs (Intel Xeon).", "optB88-vdW single point on a slab in our DFT code, with a search for lower electronic states (113 atoms): 679 s on 32 vCPUs (Intel Xeon).", "RPBE single point on a slab in our DFT code, with a search for lower electronic states (113 atoms): 405 s on 32 vCPUs (Intel Xeon).", "rev-vdW-DF2 force constants of an adsorbate by finite differences in our DFT code, 2 runs (113 atoms): 636 to 1,710 s each on 16 vCPUs (AMD EPYC, Intel Xeon)."]}